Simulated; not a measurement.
{"formula": "LaMgGeF", "space_group": "P4/nmm", "property": "electric field gradients and quadrupole couplings", "method": {"name": "r²SCAN", "program": "dft", "known_error": "In our tests on 74 crystals, 83 quadrupole couplings of various elements lay typically 10% from the measured ones, and within 25% four times in five, though small ones can be far off."}, "notes": ["The gradients are for atoms at rest. Vzz is the tensor's principal value of largest size. A coupling is the size of eQVzz/h, for the isotope's tabulated quadrupole moment Q (Stone, IAEA, INDC(NDS)-0833, 2021)."], "caution": "The crystal's structure or ground state is in some doubt; see the notes after the results.", "values": {"sites": {"La": {"Vzz_1e21_V_per_m2": 7.7, "asymmetry": 0.0, "Vzz_axis": "along c", "isotope": "139La", "quadrupole_coupling_size_MHz": 38.4, "highest_NQR_line_MHz": 8.22}, "Mg": {"Vzz_1e21_V_per_m2": -0.23, "asymmetry": 0.0, "isotope": "25Mg", "quadrupole_coupling_size_MHz": 1.12, "highest_NQR_line_MHz": 0.337}, "Ge": {"Vzz_1e21_V_per_m2": 4.17, "asymmetry": 0.0, "isotope": "73Ge", "quadrupole_coupling_size_MHz": 19.8, "highest_NQR_line_MHz": 3.29}, "F": {"Vzz_1e21_V_per_m2": -0.031, "asymmetry": 0.0}}}, "structure": {"origin_choice": 2, "cell": {"a": 4.201, "c": 9.117}, "sites": [["La", "2c", 0.25, 0.25, 0.3327], ["Mg", "2a", 0.75, 0.25, 0], ["Ge", "2c", 0.25, 0.25, 0.8087], ["F", "2b", 0.75, 0.25, 0.5]], "relaxed_in": "r²SCAN", "starting_structure": "a calculated one from the Alexandria database"}, "ground_state": {"method": "r²SCAN", "program": "dft", "energy_above_hull_meV_per_atom": 4, "magnetic_order": "none"}, "notes_on_the_results": {"notes": ["The remaining notes are on the crystal's structure and ground state.", "In r²SCAN, a gap as narrow as this crystal's is often half the real one, or less."]}, "run_times": {"this_property": ["r²SCAN single point with electric field gradients (8 atoms, 256 k-points): 12 s on 4 vCPUs (AMD EPYC)."]}}